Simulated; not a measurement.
{"property": "XPS core-level shifts at a defect", "host": "monoclinic HfO₂", "formula": "HfO2", "space_group": "P2_1/c", "defect": "a vacancy of O next to an interstitial H", "symbol": "v_O–H_i(-1)", "charge": -1, "series": ["Core-level shifts of the host's atoms around an interstitial guest next to a vacancy of O in monoclinic HfO₂"], "method": "Every value is calculated by DFT, and not measured, in the plane-wave PAW program VASP 6.6.1. The cell has 144 sites, on a lattice from r²SCAN in our DFT code, with one mean-value k-point, a cutoff of 410 eV and the PAW files H, Hf_sv_GW and O. The start is the lowest state of this charge in an earlier search of many sites, shapes and spins, in r²SCAN and HSE06. Its relaxation is in the meta-GGA r²SCAN, as a closed shell. That state's bonds, charges and core levels are used to choose at most three atoms, within 5.5 Å of the defect. On that structure, r²SCAN, the screened hybrid HSE06 and the GGA PBEsol give each one's binding energy as the difference of two total energies (ΔSCF), without and with a whole core hole. Its electron leaves the cell, the valence electrons relax, and the atoms and the other core electrons are held. The hole has no spin, and there is no spin–orbit coupling. Such an energy holds a constant of the PAW file, so only its shift is given, from a reference in the same supercell. Our own code aligns each cell with the perfect one by its far atoms' core levels, and takes out the potential of a charged defect's images, as Kumagai and Oba's point charges (Phys. Rev. B 89, 195205) in the crystal's calculated static permittivity. Bader charges are from critic2, with the smooth valence density summed in the whole density's basins, so they can differ from all-electron ones. The warm-ups start from neutral atoms' density, which in a charged cell draws a harmless warning from VASP's mixer (BRMIX).", "definitions": "A positive shift is to a higher binding energy. It's that between two peaks of one sample, with one Fermi level, in the limit of few defects. A defect that moves the Fermi level also moves all the peaks together, which isn't counted. A charged defect's own potential is counted, with no screening by free carriers or by a nearby defect of the other sign. The initial-state part is from the Kohn–Sham core level in the ground state, and the screening part is the rest, which is negative where the electrons screen the hole better than at the reference. The final state is the one that an SCF with a closed shell reached, and there are no satellites, widths or intensities. Few atoms lie beside a dilute defect, so a shift doesn't show that its peak could be seen. A small v is a vacancy.", "lab_check": "This method missed its lab check, whose mark was a mean miss of 25%. On 36 shifts of a host's atom with one or two known bonds changed, r²SCAN's mean miss was 0.63 eV, or 56% of the measured shifts' mean size (59% in HSE06 and 52% in PBEsol). Of the 34 that were measured at 0.3 eV or more, it gave 33 the right sign and 1 almost no shift, but it gave the smaller shift of Si–H in silicon the wrong sign. All are lines of O, C, Si, Ge or As, so no metal's line was checked, and none was measured at a lone defect in a bulk crystal. They are of the same bond at a surface, at an interface or in a film, where its strain, screening and charge differ. Our shift was too large in 13 of the 14 where our defect was charged (mostly O–H), and too small in 15 of the 22 where it was neutral. On 6 shifts between two forms of a guest, mostly in heavily doped or implanted samples, r²SCAN's mean miss was 2.55 eV (89%), with every sign right. Most of that miss is from two shifts in SiO₂ between forms of opposite charge, which it made about 2.5 times too large.", "known_error": "In our tests in r²SCAN, a cell about twice as large moved 35 shifts at 16 charged defects by a mean 0.02 eV (1.5% of their mean size) and at most 0.08, and 12 shifts at 6 neutral ones by a mean 0.04 eV (6%) and at most 0.15, at a deep defect in silicon. A cutoff of 600 eV with harder PAW files for the light elements moved 20 shifts by a mean 0.01 eV (0.7%). Like atoms' core levels in the perfect cells differ by up to 0.04 eV, and mostly by under 0.01, so a shift of under 0.1 eV means little. Searching 61 defects again, with three times the random moves, found a lower state at 7 of their 183 stable charges (4%).", "notes": ["H has no core level.", "In our tests on a few gas molecules, this PAW file for Hf, with its frozen core, made Hf 4f shifts from the HfO₂ molecule's line about 0.3 eV (19%) larger than all-electron ΔSCF's in PySCF."], "lines": [{"line": "Hf 4f", "atom": "Hf2", "which": "the Hf whose bonds the defect changes most, or one of several such, which is on or near a site of its own, 2.0 Å from the nearest part of the defect", "neighbours_in_r²SCAN": "1 H at 1.97 Å and 6 O at 2.07 to 2.28 Å", "Bader_charge_in_r²SCAN_e": 2.33, "against": "the line of Hf in the perfect crystal", "shift_eV": {"r²SCAN": -1.21, "HSE06": -1.28, "PBEsol": -1.08}, "agreement_between_methods": "The three methods agree on the sign. They span 0.20 eV, or 17% of their mean size.", "parts_in_r²SCAN_eV": {"initial_state": -0.63, "screening": -0.58}, "alignment_and_images_included_in_r²SCAN_eV": -0.2, "reference_sites_in_r²SCAN": [{"neighbours": "7 O at 2.04 to 2.25 Å", "Bader_charge_e": 2.65}]}, {"line": "O 1s", "atom": "O5", "which": "of the O at and around the defect, the one with the largest initial-state shift, which is on or near a site of its own, 2.2 Å from the nearest part of the defect", "neighbours_in_r²SCAN": "4 Hf at 2.09 to 2.28 Å", "Bader_charge_in_r²SCAN_e": -1.35, "against": "the line of O on the same kind of site in the perfect crystal", "shift_eV": {"r²SCAN": -0.53, "HSE06": -0.55, "PBEsol": -0.48}, "shift_from_the_mean_line_of_all_its_sites_eV": {"r²SCAN": -0.28, "HSE06": -0.29, "PBEsol": -0.25}, "agreement_between_methods": "The three methods agree on the sign. They span 0.07 eV, or 13% of their mean size.", "parts_in_r²SCAN_eV": {"initial_state": -0.44, "screening": -0.09}, "alignment_and_images_included_in_r²SCAN_eV": -0.2, "reference_sites_in_r²SCAN": [{"is_this_atom's": true, "share": 0.5, "neighbours": "4 Hf at 2.14 to 2.25 Å", "Bader_charge_e": -1.35, "shift_from_the_mean_eV": 0.24}, {"share": 0.5, "neighbours": "3 Hf at 2.04 to 2.14 Å", "Bader_charge_e": -1.29, "shift_from_the_mean_eV": -0.24}]}], "structure_in_r²SCAN": {"shape": "One H lies between the sites, with 2 Hf at 1.97 to 2.11 Å and 2 O at 2.21 to 2.36 Å. A 4-fold site of O is empty, 1.51 Å from the H. The empty site of O is of kind 1 of 2, which has 4 Hf at 2.14 to 2.25 Å in the perfect crystal.", "largest_force_eV_per_Å": 0.03, "triplet_above_the_closed_shell_at_this_structure_and_k_point_eV": 1.23, "nearest_and_most_shifted_atoms": {"columns": "atom, x, y and z (Å from the defect's middle), Bader charge (e), and initial-state shift (eV; Hf 4f and O 1s) from its own site in the perfect crystal, or for one of the defect's own atoms from its reference", "rows": ["H1 0.426 -0.545 -0.308 -0.61 –", "Hf2 0.162 -0.882 1.615 +2.33 -0.63", "Hf3 -1.477 -0.491 -1.228 +2.38 -0.66", "Hf4 -2.003 1.638 1.292 +2.09 -0.61", "O5 -1.096 -2.078 0.133 -1.35 -0.44", "Hf6 0.679 2.107 -0.908 +2.53 -0.16", "O7 0.027 0.657 -2.296 -1.36 -0.18", "O8 1.964 -1.682 -1.717 -1.28 -0.30", "Hf9 0.642 -2.988 -0.849 +2.62 -0.22", "O10 -2.727 1.009 -0.601 -1.31 -0.19", "O11 1.362 -2.475 1.033 -1.29 -0.20", "O12 2.405 1.025 -0.641 -1.30 -0.14", "O13 -0.857 0.636 2.878 -1.37 -0.05", "O14 -0.906 3.184 0.086 -1.37 -0.12", "O15 -0.459 -2.018 -2.510 -1.35 -0.13", "O16 1.920 0.165 1.960 -1.30 -0.21", "O17 -3.273 -1.579 -1.577 -1.30 -0.32", "O18 0.952 -1.576 3.594 -1.29 -0.31", "Hf19 -2.013 -3.535 1.314 +2.64 -0.42"]}, "primitive_cell_Å": ["5.1136 0.0000 -0.0068", "0.0000 5.1816 0.0000", "-0.8647 0.0000 5.2237"], "supercell_matrix": [[-1, 2, -1], [1, 2, 1], [2, -1, -1]], "nearest_image_Å": 12.4}, "run_times": ["r²SCAN relaxation in VASP, with core levels and a triplet's single point (144 atoms): 934 s on 16 vCPUs (Intel Xeon).", "r²SCAN relaxation of the perfect cell in VASP, with core levels and Bader charges (144 atoms): 341 s on 16 vCPUs (AMD EPYC).", "r²SCAN single point in VASP, and its Bader charges in critic2, 2 runs (144 atoms): 274 to 301 s each on 16 vCPUs (AMD EPYC).", "r²SCAN single points without a core hole and with each, in VASP, from a semilocal warm-up, 3 runs (144 atoms): 580 to 891 s each on 16 vCPUs (AMD EPYC, Intel Xeon).", "HSE06 single point without a core hole, in VASP, from a semilocal warm-up, 2 runs (144 atoms): 1,096 to 1,601 s each on 16 vCPUs (Intel Xeon).", "HSE06 single point with a core hole, in VASP, from a semilocal warm-up, 5 runs (144 atoms): 1,254 to 1,667 s each on 16 vCPUs (AMD EPYC, Intel Xeon).", "PBEsol single points without a core hole and with each, in VASP, from a semilocal warm-up, 3 runs (144 atoms): 264 to 549 s each on 16 vCPUs (AMD EPYC, Intel Xeon).", "PBEsol single point without a core hole, in VASP, from a semilocal warm-up (144 atoms): 222 s on 16 vCPUs (AMD EPYC)."]}